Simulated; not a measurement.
{"formula": "PdF2", "space_group": "P3_121", "property": "refractive index and optical absorption", "method": {"name": "r²SCAN by independent particles, moved to HSE06's gap, without excitons, local fields, phonons or spin–orbit coupling", "program": "dft", "known_error": "In our tests on 54 crystals with direct gaps over 1.2 eV, it missed the refractive index measured below the gap by 3% on average, while Abbe numbers were about a quarter too high, and absorption near the edge was often only half the measured."}, "notes": ["If this gap lies between the filled and the empty d levels of Pd, excitations within that shell can absorb light far below it.", "The onsets share the error of HSE06's gap. We have no test on such crystals, and in our tests on nine compounds of Pd, Pt or Ir without moments, none an oxide, fluoride or chloride, HSE06 missed the measured gap by 0.3 eV on average, either way.", "Coordinates of k are in the reciprocal axes of the conventional cell."], "caution": "Some of these results are doubtful; see the notes after them.", "structure": {"cell": {"a": 4.474, "c": 7.897}, "sites": [["Pd", "3a", 0.4397, 0, "1/3"], ["F", "6c", 0.2045, 0.5332, 0.4368]], "relaxed_in": "r²SCAN", "starting_structure": "a calculated one from the Open Quantum Materials Database"}, "values": {"refractive_index_at_long_wavelengths": 1.94, "electronic_permittivity": 3.75, "refractive_index_at_589_nm": 2.06, "refractive_index_at_589_nm_by_polarisation": {"across c": 1.97, "along c": 2.23}, "birefringence_at_long_wavelengths": 0.223, "birefringence_at_589_nm": 0.261, "abbe_number": 7.8, "onset_of_direct_absorption_at_1_per_μm_eV": 3.0, "onset_above_band_gap_eV": 0.17, "onset_of_direct_absorption_at_10_per_μm_eV": 3.16, "direct_absorption_at_589_nm_per_μm": 0, "efficiency_of_an_ideal_solar_cell_0.5_μm_thick_by_direct_absorption_percent": 4.2}, "ground_state": {"method": "r²SCAN", "program": "dft", "energy_above_hull_meV_per_atom": 83, "magnetic_order": "none"}, "notes_on_the_results": {"notes": ["Every transition is moved up by 1.77 eV, which makes the least direct gap 3.00 eV, as in HSE06. The band gap in HSE06 is 2.83 eV, and without phonons nothing is absorbed between the two.", "The transition across r²SCAN's least direct gap, at a point near k = (0.22, 0.02, 0.5), is forbidden or nearly so: its Kane energy 2|p|²/m is under 0.01 eV. No transition at that point up to 3.0 eV higher has a mean Kane energy of 1 eV.", "The polarisations' onsets lie close together: their spread, from where one reaches 1 per μm to where all do, is 0.03 eV.", "Up to 10 eV, the mean ε₂, smoothed by 0.1 eV, has peaks of 4.7 at 4.0 eV, 4.1 at 4.5 eV and 4.7 at 8.6 eV.", "Sunlight (AM1.5G) offers 2.9 mA/cm² above the band gap of 2.83 eV, of which a film 500 nm thick on a mirror, with no reflection at its front, absorbs 1.8 by direct transitions. With only the radiative loss of a perfect absorber with that gap, a film's efficiency would be 4.2%. That is as uncertain as the absorption near the edge.", "The shift exceeds the gap that it corrects, so the strength of the absorption near the edge is uncertain.", "The remaining notes are on the crystal's structure and ground state.", "The crystal lies 83 meV per atom above another structure of this formula, a measured one (COD 1008246) in space group Pa-3.", "Another structure of this formula, a measured one (COD 2310524) in space group P4_2/mnm, lies 81 meV per atom below the crystal.", "In our tests on compounds of Rh, Ir, Pd, Pt or Au with oxygen or a halogen, so narrow a gap in r²SCAN was typically 45 to 65% narrower than HSE06's, which may itself be too wide."]}, "run_times": {"this_property": ["HSE06 single point with band energies (9 atoms, 144 k-points, bands at 2 k-points): 39 s on 16 vCPUs (Intel Xeon).", "r²SCAN single point with independent-particle optics (9 atoms, 196 k-points, 93 bands, k·p interpolation between the k-points): 40 s on 4 vCPUs (AMD EPYC).", "r²SCAN single point with independent-particle optics (9 atoms, 196 k-points, 1 k-point for the optics, 28 empty bands): 14 s on 4 vCPUs (AMD EPYC).", "Together these used 14 vCPU-minutes."]}}